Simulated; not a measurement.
{"formula": "InS", "space_group": "I4/mmm", "property": "orbital make-up of the electronic states", "method": {"name": "r²SCAN, with Löwdin's projections of the states", "program": "our DFT code", "known_error": "In our tests on 61 crystals, our DFT code and VASP agreed within 0.05 eV on a centre and 1 point on a share nine times in ten, but another choice of orbitals often changes a share by 10 to 60% of itself, and typically moves a centre by 0.1 eV, or by 0.3 for an early metal's d and 0.7 for a metal's p."}, "notes": ["Our DFT code projects the states on free atoms' orbitals, made orthogonal by Löwdin's method, and our own script averages over energy, so counts and shares are approximate.", "A shell's centre is the mean energy of the middle 80% of its filled states, over all its element's atoms, and its marks are the means around their 10% and 90% points. Its count includes its share of the bonds, so a formally empty shell has one too.", "Energies are from the valence-band top, and states are counted down to −17 eV. A shell may have gaps between its marks, so its centre is a mean and needn't be a level. Weight in a distant band can pull a mark far out, and the centre too.", "The shares of the highest filled and the lowest empty state are means over any states that are degenerate with them. Those within 0.3 eV can differ, since a flatter band nearby can outweigh that state.", "The rest of the states lies in shells that aren't named, such as most elements' outer s, or in no orbital, as between the atoms.", "These states are calculated without spin–orbit coupling, which would split In 5p."], "caution": "The crystal's structure or ground state is in some doubt; see the notes after the results.", "structure": {"cell": {"a": 3.98, "c": 11.274}, "sites": [["In", "4e", 0, 0, 0.1239], ["S", "4e", 0, 0, 0.3481]], "relaxed_in": "r²SCAN", "starting_structure": "a calculated one from the Materials Cloud three-dimensional crystals database, as copied in the data set Massive Atomic Diversity"}, "values": {"filled_shells": {"In 5s": {"electrons_per_atom": 1.1, "centre_eV": -5.36, "lower_mark_eV": -9.6, "upper_mark_eV": -1.5}, "In 5p": {"electrons_per_atom": 1.5, "centre_eV": null, "lower_mark_eV": null, "upper_mark_eV": -1.5}, "S 3p": {"electrons_per_atom": 4.6, "centre_eV": -3.17, "lower_mark_eV": -5.9, "upper_mark_eV": -1.3}}, "shares_within_0.3_eV_of_the_valence_band_top_percent": {"S 3p": 62, "In 5p": 18, "In 5s": 17, "the rest": 4}, "shares_within_0.3_eV_of_the_conduction_band_bottom_percent": {"In 5s": 60, "S 3p": 29, "In 5p": 4, "the rest": 6}, "shares_of_the_highest_filled_state_percent": {"S 3p": 66, "In 5s": 17, "In 5p": 15, "the rest": 3}, "shares_of_the_lowest_empty_state_percent": {"In 5s": 62, "S 3p": 32, "In 5p": 1, "the rest": 6}}, "ground_state": {"method": "r²SCAN", "program": "our DFT code", "energy_above_hull_meV_per_atom": 44, "magnetic_order": "none"}, "notes_on_the_results": {"notes": ["Part of In 5p lies far down, among the s bands, which pull its lower mark down to −13.4 eV, and can pull its centre too, which comes out at −5.37 eV, so neither is given as a value.", "The remaining notes are on the crystal's structure and ground state.", "The crystal lies 44 meV per atom above another structure of this formula, one built by analogy with a form of InSe, in space group P6_3/mmc.", "Another structure of this formula, a measured one (COD 1540925) in space group Pnnm, lies 39 meV per atom below the crystal.", "In r²SCAN, a gap as narrow as this crystal's is often half the real one, or less."]}, "run_times": {"this_property": ["Our DFT code, r²SCAN single point with density of states (4 atoms, 8×8×8 k-mesh, 15×15×15 k-mesh for the density of states): 8 s on 4 vCPUs (AMD EPYC)."]}}